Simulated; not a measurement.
{"formula": "C8H23AgN2O5", "space_group": "P-1", "property": "orbital make-up of the electronic states", "method": {"name": "r²SCAN+rVV10, with Löwdin's projections of the states", "program": "our DFT code", "known_error": "In our tests on 61 crystals, our DFT code and VASP agreed within 0.05 eV on a centre and 1 point on a share nine times in ten, but another choice of orbitals often changes a share by 10 to 60% of itself, and typically moves a centre by 0.1 eV, or by 0.3 for an early metal's d and 0.7 for a metal's p."}, "notes": ["Our DFT code projects the states on free atoms' orbitals, made orthogonal by Löwdin's method, and our own script averages over energy, so counts and shares are approximate.", "A shell's centre is the mean energy of the middle 80% of its filled states, over all its element's atoms, and its marks are the means around their 10% and 90% points. Its count includes its share of the bonds, so a formally empty shell has one too.", "What a shell has below the lowest energy that is counted, as in the 2s bands of N, O and F, is left out, so its count can be short.", "Energies are from the valence-band top, and states are counted down to −12 eV. A shell may have gaps between its marks, so its centre is a mean and needn't be a level. Weight in a distant band can pull a mark far out, and the centre too.", "The shares of the highest filled and the lowest empty state are means over any states that are degenerate with them. Those within 0.3 eV can differ, since a flatter band nearby can outweigh that state.", "The rest of the states lies in shells that aren't named, such as most elements' outer s, or in no orbital, as between the atoms. Most metals' empty p shells aren't projected on, so their neighbours' counts and shares take in part of that weight.", "The remaining notes are on the crystal's structure and ground state.", "r²SCAN+rVV10 puts Cu's and Ag's filled d levels too high, so such a compound's gap is typically 0.6 to 1.1 eV too narrow, and can close."], "structure": {"cell": {"a": 5.906, "b": 9.642, "c": 11.966, "alpha": 105.85, "beta": 97.89, "gamma": 99.66}, "sites": [["Ag", "2i", 0.0554, 0.1899, 0.2537], ["C", "2i", 0.1077, 0.9322, 0.401], ["C", "2i", 0.1362, 0.0365, 0.6216], ["C", "2i", 0.1634, 0.9077, 0.5213], ["C", "2i", 0.2716, 0.5298, 0.4651], ["C", "2i", 0.3913, 0.6657, 0.1126], ["C", "2i", 0.4214, 0.4834, 0.3737], ["C", "2i", 0.4184, 0.6102, 0.5879], ["C", "2i", 0.4522, 0.3057, 0.972], ["O", "2i", 0.1038, 0.853, 0.9725], ["O", "2i", 0.1129, 0.4471, 0.7886], ["O", "2i", 0.234, 0.2863, 0.9401], ["O", "2i", 0.3898, 0.0625, 0.1604], ["O", "2i", 0.4509, 0.7004, 0.9282], ["N", "2i", 0.1756, 1.0025, 0.7346], ["N", "2i", 0.2661, 0.4, 0.2592], ["H", "2i", 0.0274, 0.2019, 0.0035], ["H", "2i", 0.0435, 0.8084, 0.5234], ["H", "2i", 0.1221, 0.8356, 0.3309], ["H", "2i", 0.1385, 0.3819, 0.8368], ["H", "2i", 0.1616, 0.0907, 0.8016], ["H", "2i", 0.1552, 0.4291, 0.4668], ["H", "2i", 0.1554, 0.4632, 0.2361], ["H", "2i", 0.2251, 0.5386, 0.8327], ["H", "2i", 0.1585, 0.5973, 0.436], ["H", "2i", 0.2092, 0.7856, 0.9523], ["H", "2i", 0.2338, 0.027, 0.3958], ["H", "2i", 0.2655, 0.1357, 0.6263], ["H", "2i", 0.2344, 0.5811, 0.0662], ["H", "2i", 0.3405, 0.888, 0.5371], ["H", "2i", 0.2795, 0.9896, 0.0919], ["H", "2i", 0.3415, 0.9864, 0.7557], ["H", "2i", 0.3054, 0.6402, 0.6521], ["H", "2i", 0.3617, 0.3752, 0.1943], ["H", "2i", 0.3337, 0.7676, 0.1508], ["H", "2i", 0.4449, 0.1437, 0.1304], ["H", "2i", 0.4703, 0.286, 0.4117], ["H", "2i", 0.484, 0.6348, 0.184], ["H", "2i", 0.4682, 0.4172, 0.6347]], "relaxed_in": "r²SCAN+rVV10", "starting_structure": "a measured one from the Crystallography Open Database"}, "values": {"filled_shells": {"Ag 4d": {"electrons_per_atom": 9.8, "centre_eV": -1.94, "lower_mark_eV": -3.6, "upper_mark_eV": -0.8}, "C 2p": {"electrons_per_atom": 2.8, "centre_eV": -5.41, "lower_mark_eV": -8.9, "upper_mark_eV": -2.8}, "O 2p": {"electrons_per_atom": 4.9, "centre_eV": -4.29, "lower_mark_eV": -8.2, "upper_mark_eV": -1.7}, "N 2p": {"electrons_per_atom": 4.1, "centre_eV": -5.54, "lower_mark_eV": -8.5, "upper_mark_eV": -1.6}, "H 1s": {"electrons_per_atom": 0.6, "centre_eV": -6.06, "lower_mark_eV": -9.6, "upper_mark_eV": -2.9}}, "shares_within_0.3_eV_of_the_valence_band_top_percent": {"Ag 4d": 46, "N 2p": 19, "O 2p": 11, "C 2p": 2, "H 1s": 2, "the rest": 19}, "shares_within_0.3_eV_of_the_conduction_band_bottom_percent": {"C 2p": 46, "O 2p": 28, "H 1s": 17, "the rest": 9}, "shares_of_the_highest_filled_state_percent": {"Ag 4d": 48, "N 2p": 20, "O 2p": 11, "C 2p": 3, "H 1s": 1, "the rest": 17}, "shares_of_the_lowest_empty_state_percent": {"C 2p": 43, "O 2p": 26, "H 1s": 20, "N 2p": 1, "the rest": 10}}, "ground_state": {"method": "r²SCAN+rVV10", "program": "our DFT code", "energy_above_hull_meV_per_atom": 72, "magnetic_order": "none"}, "notes_on_the_results": {"notes": ["The remaining notes are on the crystal's structure and ground state.", "Its volume ends 8% smaller than in the measured structure from which it began. The calculation leaves out thermal and zero-point expansion."]}, "run_times": {"this_property": ["Our DFT code, r²SCAN+rVV10 single point with density of states (78 atoms, 45 k-points, 300-point k-mesh for the density of states): 2.6 min on 16 vCPUs (AMD EPYC)."]}}